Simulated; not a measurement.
{"formula": "MgHfPt6", "space_group": "P4/mmm", "property": "plasma frequency and Fermi velocity", "method": {"name": "r²SCAN", "program": "The DFT code and BoltzTraP2 26.3.1", "known_error": "In our tests on 28 metals, its plasma frequencies missed the measured ones by 13% in the median and were mostly too high, most of all in the magnets Fe and FeSn, at 1.7 and 2.6 times the measured."}, "notes": ["BoltzTraP2 interpolated the bands from 400 irreducible k-points. The sums over the Fermi surface are at 300 K, without spin–orbit coupling. The plasma frequency is Drude's, unscreened. All electrons are taken to have one mean free path λ, which isn't calculated. Correlations that make electrons heavier are left out."], "structure": {"cell": {"a": 3.979, "c": 7.882}, "sites": [["Mg", "1a", 0, 0, 0], ["Hf", "1b", 0, 0, 0.5], ["Pt", "1c", 0.5, 0.5, 0], ["Pt", "1d", 0.5, 0.5, 0.5], ["Pt", "4i", 0, 0.5, 0.2484]], "relaxed_in": "r²SCAN", "starting_structure": "a calculated one from the Alexandria database"}, "values": {"plasma_frequency_eV": 4.46, "rms_fermi_velocity_1e5_m_per_s": 4.19, "resistivity_times_mean_free_path_1e-16_ohm_m2": 11.7, "lowest_plasma_frequency_eV": 3.97, "highest_plasma_frequency_eV": 4.69, "resistivity_times_mean_free_path_along_best_axis_1e-16_ohm_m2": 10.8, "resistivity_times_mean_free_path_along_worst_axis_1e-16_ohm_m2": 13.8}, "ground_state": {"method": "r²SCAN", "program": "dft", "energy_above_hull_meV_per_atom": 0, "magnetic_order": "none"}, "notes_on_the_results": {"notes": ["The plasma frequency is 4.69 eV in the ab plane and 3.97 along c, with a root mean square of 4.46. On their own k-mesh, these sums have 0.68 states per eV and atom at the Fermi level.", "The resistivity times λ is 10.8 × 10⁻¹⁶ Ω m² in the ab plane and 13.8 along c, with a harmonic mean of 11.7."]}, "run_times": {"this_property": ["r²SCAN single point with band energies, 2 runs (8 atoms, 384 k-points): 16 s (bands at 72 k-points) and 19 s (bands at 165 k-points) on 4 vCPUs (AMD EPYC).", "r²SCAN single point with band energies, 3 runs (8 atoms, 384 k-points): from 10 s (bands at 400 k-points) to 13 s (bands at 320 k-points) on 16 vCPUs (AMD EPYC), summing to 33 s.", "BoltzTraP2, band interpolation and Boltzmann transport, 3 runs (8 atoms, 8 bands): from 6 s (72 irreducible k-points) to 12 s (400 irreducible k-points) on 4 vCPUs (AMD EPYC), summing to 26 s.", "Together these used 13 vCPU-minutes."]}}